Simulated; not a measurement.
{"formula": "La3SbSe2", "space_group": "P-3m1", "property": "optical response and colour of a metal", "method": {"name": "r²SCAN+rVV10", "program": "dft", "known_error": "In our tests on 21 metals, its reflectance near 633 nm missed the measured one by 4 percentage points in the median, but by 19 to 28 in copper, TiN and AuAl₂, and in an earlier test by 38 in VN."}, "notes": ["The spectrum is that of independent particles, without local fields or spin–orbit coupling. The free electrons' damping isn't calculated, but taken as 0.1 eV. The transitions between bands are smeared by 0.1 eV, and their lifetimes, which would smooth peaks and dips, are left out.", "A reflectance is a flat surface's at normal incidence, and the colour is that of its mirror reflection in daylight. They and ε are means over polarisations. The film is free-standing and has that mean ε, and the sunlight is AM1.5G. The sphere is far smaller than the wavelength, and a value for a range is a mean over photon energy.", "r²SCAN+rVV10 misplaces the f levels of La, so the transitions from or to them are unreliable.", "The lowest plasmon is taken as the first energy at which ε₁ rises through zero with an ε₂ under 2, or under 5 if that zero is sharp. The strongest peak of energy loss can lie far higher."], "structure": {"cell": {"a": 4.418, "c": 10.741}, "sites": [["La", "1a", 0, 0, 0], ["La", "2d", "1/3", "2/3", 0.3215], ["Sb", "1b", 0, 0, 0.5], ["Se", "2d", "1/3", "2/3", 0.841]], "relaxed_in": "r²SCAN+rVV10", "starting_structure": "a calculated one from the Open Quantum Materials Database"}, "values": {"unscreened_plasma_energy_of_free_electrons_eV": 3.49, "least_unscreened_plasma_energy_over_polarisations_eV": 3.29, "polarisation_of_plasmon_and_onset": "none, as they are those of the mean ε", "lowest_plasmon_eV": 1.46, "interband_onset_eV": null, "width_of_clear_window_above_plasmon_eV": 0.0, "reflectance_percent": {"450 nm": 26, "550 nm": 24, "633 nm": 25, "650 nm": 24}, "permittivity_at_633_nm": {"ε1": 3.6, "ε2": 5.3}, "interband_ε2": {"0.5 eV": 33, "0.75 eV": 8.5, "1 eV": 3.6, "1.25 eV": 2.1, "1.5 eV": 2.3, "2 eV": 5.1, "3 eV": 6.0, "5 eV": 6.2}, "colour_CIELAB": {"L*": 57, "a*": 0, "b*": -2, "C*": 2}, "sunlight_absorbed_by_an_opaque_piece_percent": 58, "daylight_through_a_10_nm_film_percent": 59, "width_of_hyperbolic_range_eV": 0.0, "absorption_of_a_small_sphere_in_water_um2_per_um3": {"400 to 700 nm": 15, "700 to 1350 nm": 20}, "mean_interband_ε2_from_800_to_2500_nm": 6.9}, "ground_state": {"method": "r²SCAN+rVV10", "program": "dft", "energy_above_hull_meV_per_atom": 8, "magnetic_order": "none"}, "notes_on_the_results": {"notes": ["The free electrons' plasma energy is 3.49 eV (3.6 across c and 3.3 along c). With the transitions between bands, the lowest plasmon lies at 1.46 eV, where the mean ε₁ rises through zero and ε₂, with the free electrons' part, is 2.5. With such a loss a zero counts only if its width is under a fifth of its energy, and this one's width is 0.25 eV, which depends on the assumed damping. By axis, the lowest plasmons are: 1.43 eV across c and none under 8 eV (a zero at 1.54 eV is too damped) along c.", "Up to 8 eV, the mean ε₂ of the transitions between bands has local peaks of 7.3 at 4.0 eV and 8.9 at 5.5 eV. It is already over 1 at 0.3 eV, the lowest energy that is looked at, so no onset is given. It is over 1 at the plasmon, so no clear window, in which it would stay under 1, opens there.", "At 633 nm, depending on the polarisation, it reflects 28% across c and 19% along c, a contrast of 9 points.", "Between 0.5 and 5 eV, a small sphere of it in water absorbs with its most prominent peak at 1.29 eV, where its cross-section for each volume is 56 μm² per μm³ and ε is −3.3 + 2.0i for the polarisation that absorbs most. The sphere's plasmon needs ε₁ near −3.5 and a small ε₂.", "From 6.26 eV to 6.69 eV, ε₁ is negative for one polarisation and positive for another, and that is the widest of several such stretches. But to count as hyperbolic it has to be larger in size than ε₂ in both, and no such range is 0.05 eV wide. Within that stretch it comes nearest at 6.44 eV, where ε is 0.75 + 7.2i across c and −0.83 + 6.6i along c."]}, "run_times": {"this_property": ["r²SCAN+rVV10 single point with independent-particle optics (6 atoms, 400 k-points, 127 bands, k·p interpolation between the k-points): 84 s on 4 vCPUs (AMD EPYC)."]}}